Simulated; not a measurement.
{"formula": "La8SbAs3Te4", "space_group": "R-3m", "property": "plasma frequency and Fermi velocity", "method": {"name": "r²SCAN+rVV10", "program": "The DFT code and BoltzTraP2 26.3.1", "known_error": "In our tests on 28 metals, its plasma frequencies missed the measured ones by 13% in the median and were mostly too high, most of all in the magnets Fe and FeSn, at 1.7 and 2.6 times the measured."}, "notes": ["BoltzTraP2 interpolated the bands from 891 irreducible k-points. The sums over the Fermi surface are at 300 K, without spin–orbit coupling. The plasma frequency is Drude's, unscreened. All electrons are taken to have one mean free path λ, which isn't calculated. Correlations that make electrons heavier are left out."], "structure": {"cell": {"a": 8.946, "c": 22.324}, "sites": [["La", "6c", 0, 0, 0.259], ["La", "18h", 0.162, 0.838, 0.5903], ["Sb", "3a", 0, 0, 0], ["As", "9e", 0.5, 0, 0], ["Te", "3b", 0, 0, 0.5], ["Te", "9d", 0.5, 0, 0.5]], "relaxed_in": "r²SCAN+rVV10", "starting_structure": "a calculated one from the Alexandria database"}, "values": {"plasma_frequency_eV": 3.08, "rms_fermi_velocity_1e5_m_per_s": 5.31, "resistivity_times_mean_free_path_1e-16_ohm_m2": 29.2, "lowest_plasma_frequency_eV": 2.77, "highest_plasma_frequency_eV": 3.23, "resistivity_times_mean_free_path_along_best_axis_1e-16_ohm_m2": 26.9, "resistivity_times_mean_free_path_along_worst_axis_1e-16_ohm_m2": 35.0}, "ground_state": {"method": "r²SCAN+rVV10", "program": "dft", "energy_above_hull_meV_per_atom": 9, "magnetic_order": "none"}, "notes_on_the_results": {"notes": ["The plasma frequency is 3.23 eV in the ab plane and 2.77 along c, with a root mean square of 3.08. On their own k-mesh, these sums have 0.42 states per eV and atom at the Fermi level.", "The resistivity times λ is 26.9 × 10⁻¹⁶ Ω m² in the ab plane and 35.0 along c, with a harmonic mean of 29.2."]}, "run_times": {"this_property": ["r²SCAN+rVV10 single point with band energies, 9 runs (16 atoms, 108 k-points): from 19 s (bands at 28 k-points) to 2.6 min (bands at 891 k-points) on 16 vCPUs, summing to 10 min.", "BoltzTraP2, band interpolation and Boltzmann transport, 5 runs (16 atoms, 6 bands): from 3 s (28 irreducible k-points) to 8 s (891 irreducible k-points) on 4 vCPUs (Intel Xeon), summing to 22 s.", "Together these used 2.7 vCPU-hours."]}}